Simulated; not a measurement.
{"formula": "MnCl3", "space_group": "P-1", "property": "relaxed structure and formation energy", "method": {"name": "r²SCAN+U+rVV10 (U = 1.7 eV on Mn)", "program": "dft", "known_error": "On oxides and halides with a U in our tests, it missed measured formation enthalpies by 0.03 eV per atom and volumes by 2% on average. Its competing phases and elements may have used any of our builds. Put on one zero, their energies agreed within 0.13 meV per atom in nine of ten, but about one magnetic run in fifty ended in another state."}, "notes": ["The hull is built from a list of measured and predicted phases of these elements, in the same method. Most of those were relaxed by a learned potential and then loosely by DFT, which in a few left the potential's cell as it was.", "The energies of the metals with a U, and of O₂, F₂ and Cl₂, each have a shift that is fitted to measured formation enthalpies.", "A label such as Cl1 counts that element's sites, in the structure's order.", "The formation energy is relative to Mn's fitted energy and Cl₂'s fitted energy.", "In our tests on five chlorides and bromides, the gap in r²SCAN with a U was up to 1.5 eV too narrow.", "r²SCAN+U+rVV10 can choose the wrong magnetic order, or give one to a crystal that really has none."], "caution": "Some of these results are doubtful; see the notes after them.", "values": {"formation_energy_eV_per_atom": -1.253, "energy_above_hull_meV_per_atom": 0, "band_gap_eV": 1.11, "gap_is_direct": true, "least_direct_gap_eV": 1.11, "density_g_per_cm3": 2.89, "volume_Å3_per_atom": 23.15, "magnetic_order": "antiferromagnetic", "kind_of_order_is_decided_in_this_method": true, "net_moment_μB_per_formula_unit": 0.0, "dimensions_of_bonding": 2, "is_polar": false, "nearest_neighbours_Å": {"Mn–Cl": 2.27}, "neighbours": {"Mn": "6 Cl (2 at 2.27, 2 at 2.34 and 2 at 2.63 Å) [MnCl₆ octahedron, uneven bonds, angles 85 to 94°]", "Cl1": "2 Mn at 2.34 Å (95° apart)", "Cl2": "2 Mn at 2.27 and 2.63 Å (93° apart)", "Cl3": "2 Mn at 2.27 and 2.63 Å (93° apart)"}, "shortest_distances_of_other_pairs_Å": {"Mn–Mn": 3.45}, "lowest_mixture_of_other_formulas": [{"formula": "MnCl2", "space_group": "R-3m", "share_of_atoms": 0.75, "formation_energy_eV_per_atom": -1.635, "structure_is_from": "the Materials Project"}, {"formula": "Cl2", "share_of_atoms": 0.25}], "energy_above_that_mixture_meV_per_atom": -26}, "structure": {"cell": {"a": 5.972, "b": 5.977, "c": 6.622, "alpha": 63.67, "beta": 90.56, "gamma": 64.46}, "sites": [["Mn", "2i", 0.1699, 0.1713, 0.499], ["Cl", "2i", 0.0579, 0.0212, 0.2622], ["Cl", "2i", 0.2417, 0.3264, 0.7363], ["Cl", "2i", 0.4072, 0.3204, 0.2628]], "relaxed_in": "r²SCAN+U+rVV10 (U = 1.7 eV on Mn)", "before_relaxation": {"source": "a calculated one from the Open Quantum Materials Database", "space_group": "P-1", "cell": {"a": 5.94, "b": 5.94, "c": 6.69, "alpha": 64.91, "beta": 89.35, "gamma": 63.85}, "sites": [["Mn", "2i", 0.1703, 0.1715, 0.4992], ["Cl", "2i", 0.07, 0.0073, 0.2713], ["Cl", "2i", 0.2335, 0.3314, 0.7321], ["Cl", "2i", 0.4111, 0.3123, 0.267]]}}, "notes_on_the_results": {"notes": ["DFT reaches this structure both by itself and after a learned potential has taken the relaxation's first steps. No distortion of lower symmetry was looked for, except any that an order of spins or orbitals brings, so the crystal may be unstable against one.", "Through its 6 Cl, Mn shares edges with 3 Mn.", "The strongest bonds, judged by their lengths, form layers, and the shortest contact between those is Cl–Cl at 3.58 Å.", "Another structure of this formula, one built by analogy with a form of CrCl₃, in space group C2/m, lies 16 meV per atom above the crystal.", "Occupations of the d shells' natural orbitals, out of 1 for each spin, with U = 1.7 eV on Mn: Mn, majority 1.00 × 3, 0.99, 0.61 and minority 0.25, 0.14, 0.08, 0.05 × 2.", "The electrons with a U may settle in several states, and this is the lowest that a search found in this cell.", "The band gap is direct, at the zone-boundary point k = (0.5, 0, −0.5). The valence bands are as high at a point near k = (0.14, 0.38, 0.27), to within 0.01 eV. Here k is in the reciprocal axes of the conventional cell."]}, "run_times": {"relaxation_and_ground_state": ["The learned potential PET-OMat, first guess at the structure, which DFT may not use (8 atoms): 10 s on 4 vCPUs (Intel Xeon).", "r²SCAN+U+rVV10 single point, 6 runs (8 atoms, spin-polarised): from 16 s (48 k-points) to 25 s (60 k-points) on 4 vCPUs (Intel Xeon), summing to 1.9 min.", "r²SCAN+U+rVV10 single point, 24 runs (spin-polarised): from 5 s (8 atoms, 5×5×5 k-mesh, light settings) to 44 s (16 atoms, 72 k-points, light settings) on 16 vCPUs, summing to 5.0 min.", "r²SCAN+U+rVV10 search for the lowest filling of the orbitals, 3 runs (8 atoms, spin-polarised, light settings): from 27 s (3×3×3 k-mesh) to 42 s (18 k-points) on 4 vCPUs (Intel Xeon), summing to 1.8 min.", "r²SCAN+U+rVV10 relaxation, 6 runs (8 atoms, spin-polarised): from 11 s (5×5×5 k-mesh, 2 steps) to 25 s (240 k-points, 2 steps) on 16 vCPUs (Intel Xeon), summing to 1.8 min.", "r²SCAN+U+rVV10 single point with band energies, 3 runs (8 atoms, 240 k-points, spin-polarised): from 20 s (bands at 30 k-points) to 32 s (bands at 62 k-points) on 16 vCPUs (Intel Xeon), summing to 82 s.", "Together these used 2.4 vCPU-hours."]}}